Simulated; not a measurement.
{"formula": "Ca3Al3NbSi2O14", "space_group": "P321", "property": "dielectric response", "method": {"name": "r²SCAN perturbation theory, at 0 K", "program": "dft", "known_error": "In our tests against measurements, in r²SCAN, electronic permittivities under 5, in transition metals' compounds, were typically 10% off (4 crystals), and static ones under 20 were 4% off (85, mostly measured at room temperature)."}, "notes": ["The indices and the reflectance, at normal incidence, hold well below the gap and above the vibrations, and the polarisability is by Clausius and Mossotti's relation. A single permittivity is a mean over directions, and the single index and the reflectance follow from the mean electronic permittivity. The principal indices are listed lowest first, and the birefringence is their spread.", "Tensors have x along a and y in the plane of a and b, and a Born tensor is that of the atom at its site's listed position, with a row for each direction of the field. An element's sites are numbered in the structure's order.", "The listed frequencies are harmonic, at Γ and transverse, with each degenerate set given once. Stability away from Γ wasn't calculated.", "The static permittivity is for a cell that keeps its shape, so it leaves out any part from a piezoelectric strain.", "The remaining notes are on the crystal's structure and ground state.", "In a wide-gap oxide of Ti, V, Nb, Ta, Mo or W, the gap in r²SCAN is typically 0 to 15% below the measured edge of absorption, by our tests."], "values": {"static_permittivity": 15.0, "electronic_permittivity": 3.16, "ionic_permittivity": 11.9, "refractive_index": 1.78, "principal_refractive_indices": [1.76, 1.76, 1.811], "birefringence": 0.052, "reflectance_below_the_gap": 0.078, "electronic_polarisability_Å3_per_formula_unit": 27.3, "static_permittivity_tensor": [[14.0, 0, 0], [0, 14.0, 0], [0, 0, 17.0]], "electronic_permittivity_tensor": [[3.1, 0, 0], [0, 3.1, 0], [0, 0, 3.28]], "born_charges_e": [{"site": "Ca", "mean": 2.46, "tensor": [[2.81, 0, 0], [0, 2.34, -0.1], [0, -0.08, 2.22]]}, {"site": "Al", "mean": 2.9, "tensor": [[3.19, 0, 0], [0, 2.26, 0.38], [0, -0.27, 3.25]]}, {"site": "Nb", "mean": 5.59, "tensor": [[5.06, 0, 0], [0, 5.06, 0], [0, 0, 6.67]]}, {"site": "Si", "mean": 3.09, "tensor": [[3.07, 0, 0], [0, 3.07, 0], [0, 0, 3.14]]}, {"site": "O1", "mean": -1.83, "tensor": [[-1.67, 0.04, 0], [-0.04, -1.67, 0], [0, 0, -2.16]]}, {"site": "O2", "mean": -2.14, "tensor": [[-1.48, 0.1, 0.2], [0.07, -2.46, 0.77], [0.2, 0.85, -2.48]]}, {"site": "O3", "mean": -1.89, "tensor": [[-2.43, 0.26, -0.08], [0.25, -1.56, -0.12], [-0.14, -0.09, -1.69]]}], "infrared_active_frequencies_cm-1": [72, 105, 128, 148, 161, 177, 179, 193, 198, 228, 237, 303, 318, 318, 338, 346, 360, 387, 400, 457, 469, 495, 553, 586, 635, 667, 686, 702, 715, 766, 903, 922, 953, 997], "permittivity_that_each_adds": [1.83, 2.94, 0.95, 0.06, 0.88, 0.28, 0.0, 0.05, 0.3, 1.29, 0.4, 0.03, 0.09, 0.51, 0.09, 0.02, 0.01, 0.08, 0.08, 0.47, 0.21, 0.01, 0.22, 0.14, 0.03, 0.02, 0.09, 0.2, 0.28, 0.01, 0.16, 0.03, 0.05, 0.06], "other_optical_frequencies_cm-1": [184, 229, 257, 278, 477, 588, 647, 818, 920, 998], "highest_polar_longitudinal_frequency_cm-1": 1053}, "measured": ["Measured: static permittivity 17.7 (single crystal, along c, resonance method).", "Measured: static permittivity 13.28 (single crystal, in the basal plane, resonance method)."], "structure": {"cell": {"a": 8.011, "c": 4.911}, "sites": [["Ca", "3e", 0.4232, 0, 0], ["Al", "3f", 0.7435, 0, 0.5], ["Nb", "1a", 0, 0, 0], ["Si", "2d", "1/3", "2/3", 0.4558], ["O", "2d", "1/3", "2/3", 0.7812], ["O", "6g", 0.0905, 0.2269, 0.7579], ["O", "6g", 0.155, 0.6835, 0.3197]], "relaxed_in": "r²SCAN", "starting_structure": "a calculated one from the Materials Cloud three-dimensional crystals database, as copied in the data set Massive Atomic Diversity"}, "ground_state": {"method": "r²SCAN", "program": "dft", "energy_above_hull_meV_per_atom": 17, "magnetic_order": "none"}, "notes_on_the_results": {"notes": ["Of the 11.9 that the ions add to the mean permittivity, 2.94 comes from the vibration at 105 cm⁻¹ (kinetic energy 79% Ca and 14% O), 1.83 from that at 72 cm⁻¹ (78% O and 16% Ca) and 1.29 from that at 228 cm⁻¹ (50% Ca and 44% O). The polar vibrations' mean frequency, weighted by what each adds and taken over inverse squares, is 124 cm⁻¹.", "The lowest optical vibration's kinetic energy is 78% O and 16% Ca, and the highest one's 61% O and 38% Si."]}, "run_times": {"this_property": ["r²SCAN DFPT Γ-point phonons, permittivity and Born charges with their ground state (23 atoms, 36 k-points, 36-point k-mesh for the density and further k-points of its own for the field's response): 42 s on 16 vCPUs (AMD EPYC)."]}}